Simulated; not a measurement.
{"formula": "Sr4SnTe5", "space_group": "I4/mmm", "property": "orbital make-up of the electronic states", "method": {"name": "r²SCAN+rVV10, with Löwdin's projections of the states", "program": "our DFT code", "known_error": "In our tests on 61 crystals, our DFT code and VASP agreed within 0.05 eV on a centre and 1 point on a share nine times in ten, but another choice of orbitals often changes a share by 10 to 60% of itself, and typically moves a centre by 0.1 eV, or by 0.3 for an early metal's d and 0.7 for a metal's p."}, "notes": ["Our DFT code projects the states on free atoms' orbitals, made orthogonal by Löwdin's method, and our own script averages over energy, so counts and shares are approximate.", "A shell's centre is the mean energy of the middle 80% of its filled states, over all its element's atoms, and its marks are the means around their 10% and 90% points. Its count includes its share of the bonds, so a formally empty shell has one too.", "Energies are from the valence-band top, and states are counted down to −17 eV. A shell may have gaps between its marks, so its centre is a mean and needn't be a level. Weight in a distant band can pull a mark far out, and the centre too.", "The shares of the highest filled and the lowest empty state are means over any states that are degenerate with them. Those within 0.3 eV can differ, since a flatter band nearby can outweigh that state.", "The rest of the states lies in shells that aren't named, such as most elements' outer s, or in no orbital, as between the atoms. Most metals' empty p shells aren't projected on, so their neighbours' counts and shares take in part of that weight.", "The empty d shell of Sr is projected on for the shares, and not for the counts.", "The d shell of Sr is wide enough to take in part of the neighbours' states, so its weight in the filled states can be too high.", "These states are calculated without spin–orbit coupling, which would split Sn 5p and Te 5p.", "The remaining notes are on the crystal's structure and ground state.", "Without spin–orbit coupling, a narrow gap in r²SCAN+rVV10 of a compound of Sb, Te, Hg or Tl can be too wide as well as too narrow.", "With spin–orbit coupling a gap in r²SCAN+rVV10 is usually too narrow, so it needn't be nearer the real one than the gap without."], "structure": {"cell": {"a": 4.669, "c": 33.121}, "sites": [["Sr", "4e", 0, 0, 0.1994], ["Sr", "4e", 0, 0, 0.4011], ["Sn", "2a", 0, 0, 0], ["Te", "2b", 0, 0, 0.5], ["Te", "4e", 0, 0, 0.0978], ["Te", "4e", 0, 0, 0.3002]], "relaxed_in": "r²SCAN+rVV10", "starting_structure": "a calculated one from the Alexandria database"}, "values": {"filled_shells": {"Sn 5s": {"electrons_per_atom": 1.9, "centre_eV": -5.96, "lower_mark_eV": -8.3, "upper_mark_eV": -0.8}, "Sn 5p": {"electrons_per_atom": 1.8, "centre_eV": null, "lower_mark_eV": null, "upper_mark_eV": -1.4}, "Te 5s": {"electrons_per_atom": 1.8, "centre_eV": -10.48, "lower_mark_eV": -10.8, "upper_mark_eV": -10.0}, "Te 5p": {"electrons_per_atom": 5.2, "centre_eV": -1.98, "lower_mark_eV": -3.1, "upper_mark_eV": -1.1}}, "shares_within_0.3_eV_of_the_valence_band_top_percent": {"Te 5p": 53, "Sn 5s": 27, "Sr 4d": 10, "Sn 5p": 8, "Te 5s": 1, "the rest": 2}, "shares_within_0.3_eV_of_the_conduction_band_bottom_percent": {"Sn 5p": 78, "Te 5s": 9, "Te 5p": 7, "Sn 5s": 1, "Sr 4d": 1, "the rest": 4}, "shares_of_the_highest_filled_state_percent": {"Te 5p": 58, "Sn 5s": 30, "Sr 4d": 10, "the rest": 2}, "shares_of_the_lowest_empty_state_percent": {"Sn 5p": 80, "Te 5s": 13, "Te 5p": 2, "the rest": 4}}, "ground_state": {"method": "r²SCAN+rVV10", "program": "our DFT code", "energy_above_hull_meV_per_atom": 20, "magnetic_order": "none"}, "notes_on_the_results": {"notes": ["Part of Sn 5p lies far down, among the s bands, which pull its lower mark down to −9.1 eV, and can pull its centre too, which comes out at −3.19 eV, so neither is given as a value."]}, "run_times": {"this_property": ["Our DFT code, r²SCAN+rVV10 single point with density of states, 2 runs (10 atoms, 6×6×6 k-mesh, 12×12×12 k-mesh for the density of states): 32 s each on 16 vCPUs (AMD EPYC).", "Of these, the runs added for the analysis of the shells (methods run: r²SCAN+rVV10) used 8.5 vCPU-minutes.", "Of these, the runs added for the analysis of the band edges (methods run: r²SCAN+rVV10) used 8.5 vCPU-minutes.", "A calculation may also rest on runs that weren't added for it."]}}